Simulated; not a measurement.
{"formula": "La2Pa2O7", "space_group": "Fd-3m", "property": "spin–orbit splittings at the band edges", "method": {"name": "r²SCAN with spin–orbit coupling", "program": "dft", "known_error": "In our tests on 11 semiconductors with no atom heavier than tellurium, r²SCAN's split-off energies were typically 5% under the measured ones (in Carrier and Wei, arXiv:cond-mat/0403409), while its gaps are usually too narrow, and its spin splittings have had only one test against measurement (Sakano et al., arXiv:1205.3005)."}, "notes": ["The bands, and so the gap, were made self-consistent with spin–orbit coupling, with no atom moved.", "The crystal has an inversion, which with time reversal keeps every level twofold, so no band's spins are split.", "The remaining notes are on the crystal's structure and ground state.", "Few compounds of Pa have been made, so a missing competing phase is likelier than usual.", "The ground state's two gaps alone don't show whether spin–orbit coupling has inverted the bands.", "Where empty 5f levels set the gap, that in r²SCAN can be far narrower than a hybrid functional's, and we haven't tested it against measurement.", "With spin–orbit coupling a gap in r²SCAN is usually too narrow, unless the bands are inverted, so it needn't be nearer the real one than the gap without."], "caution": "Some of these results are doubtful; see the notes after them.", "structure": {"origin_choice": 2, "cell": {"a": 11.115}, "sites": [["La", "16c", 0, 0, 0], ["Pa", "16d", 0.5, 0.5, 0.5], ["O", "8a", 0.125, 0.125, 0.125], ["O", "48f", 0.4001, 0.125, 0.125]], "relaxed_in": "r²SCAN", "starting_structure": "a calculated one from the Alexandria database"}, "values": {"r²SCAN_gap_without_the_coupling_eV": 0.43, "r²SCAN_gap_with_the_coupling_eV": 0.24, "valence_top_at": "Γ", "conduction_bottom_at": "Γ", "valence_spin_splitting_meV": 0, "valence_spin_splitting_coefficient_α_eV_Å": 0, "conduction_spin_splitting_meV": 0, "conduction_spin_splitting_coefficient_α_eV_Å": 0}, "ground_state": {"method": "r²SCAN", "program": "dft", "energy_above_hull_meV_per_atom": 0, "magnetic_order": "none"}, "notes_on_the_results": {"notes": ["In so narrow a gap the coupling may have inverted the bands, which this calculation doesn't check.", "Without the coupling, neither edge is a threefold level that lies clear of the other bands, so no split-off energy is given."]}, "run_times": {"this_property": ["r²SCAN+SOC single point with band energies (22 atoms, 4×4×4 k-mesh, with a search for the band edges over many further k-points): 26 s on 16 vCPUs (Intel Xeon)."]}}